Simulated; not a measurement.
{"formula": "HfCoRuAl", "space_group": "F-43m", "property": "band gap", "method": {"name": "HSE06, without phonons or spin–orbit coupling, but for the values that name the coupling", "program": "dft", "known_error": "In our tests on eight compounds of Cr, Fe, Co or Ni without moments, HSE06's gap was always wider than the measured one, by 0.5 to 2.3 eV, about as much as it lay above plain r²SCAN's."}, "notes": ["In our tests on eight semiconductors of Ru or Ir, HSE06's gaps were 0.3 eV wider than measured on average, and r²SCAN's were the nearer in six.", "The change that spin–orbit coupling makes to the gap is from HSE06 made self-consistent with it.", "The remaining notes are on the crystal's structure and ground state.", "r²SCAN puts the magnetic metals Cr, Fe and Co too low in energy beside many of their compounds, so one that has been made can seem unstable, most of all where that element is among its competing phases."], "caution": "The crystal's structure or ground state is in some doubt; see the notes after the results.", "structure": {"cell": {"a": 6.113}, "sites": [["Hf", "4a", 0, 0, 0], ["Co", "4c", 0.25, 0.25, 0.25], ["Ru", "4d", 0.75, 0.75, 0.75], ["Al", "4b", 0.5, 0.5, 0.5]], "relaxed_in": "r²SCAN", "starting_structure": "a calculated one from the Open Quantum Materials Database"}, "values": {"band_gap_eV": 0.57, "gap_type": "direct", "valence_top_at": "Γ", "conduction_bottom_at": "Γ", "least_direct_gap_eV": 0.57, "band_gap_with_spin_orbit_eV": 0.55, "least_direct_gap_with_spin_orbit_eV": 0.55}, "ground_state": {"method": "r²SCAN", "program": "dft", "energy_above_hull_meV_per_atom": 25, "band_gap_eV": 0.0, "band_gap_with_spin_orbit_eV": 0.0, "magnetic_order": "none"}, "notes_on_the_results": {"notes": ["The structure was relaxed as a metal's, since r²SCAN leaves it no gap.", "The remaining notes are on the crystal's structure and ground state.", "The ground state's bands, in r²SCAN, touch or overlap only slightly, and that functional can close a real gap."]}, "run_times": {"this_property": ["HSE06 single point with band energies, 2 runs (4 atoms, 7×7×7 k-mesh): 14 s (bands at 2 k-points) and 19 s (bands at 3 k-points) on 16 vCPUs (Intel Xeon).", "HSE06+SOC single point with band energies, 2 runs (4 atoms, 7×7×7 k-mesh): 1.8 min (bands at 1 k-point) and 2.8 min (bands at 2 k-points) on 16 vCPUs (Intel Xeon).", "Together these used 82 vCPU-minutes."]}}